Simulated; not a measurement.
{"formula": "Sr2Pd3PtZn4", "space_group": "P-4m2", "property": "plasma frequency and Fermi velocity", "method": {"name": "r²SCAN", "program": "The DFT code and BoltzTraP2 26.3.1", "known_error": "In our tests on 28 metals, its plasma frequencies missed the measured ones by 13% in the median and were mostly too high, most of all in the magnets Fe and FeSn, at 1.7 and 2.6 times the measured."}, "notes": ["BoltzTraP2 interpolated the bands from 270 irreducible k-points. The sums over the Fermi surface are at 300 K, without spin–orbit coupling. The plasma frequency is Drude's, unscreened. All electrons are taken to have one mean free path λ, which isn't calculated. Correlations that make electrons heavier are left out."], "structure": {"cell": {"a": 4.361, "c": 10.301}, "sites": [["Sr", "2g", 0, 0.5, 0.2421], ["Pd", "1a", 0, 0, 0], ["Pd", "2g", 0, 0.5, 0.6258], ["Pt", "1b", 0.5, 0.5, 0], ["Zn", "1c", 0.5, 0.5, 0.5], ["Zn", "1d", 0, 0, 0.5], ["Zn", "2g", 0, 0.5, 0.8725]], "relaxed_in": "r²SCAN", "starting_structure": "a calculated one from the Alexandria database"}, "values": {"plasma_frequency_eV": 3.52, "rms_fermi_velocity_1e5_m_per_s": 6.21, "resistivity_times_mean_free_path_1e-16_ohm_m2": 27.3, "lowest_plasma_frequency_eV": 2.15, "highest_plasma_frequency_eV": 4.04, "resistivity_times_mean_free_path_along_best_axis_1e-16_ohm_m2": 21.4, "resistivity_times_mean_free_path_along_worst_axis_1e-16_ohm_m2": 60.6}, "ground_state": {"method": "r²SCAN", "program": "dft", "energy_above_hull_meV_per_atom": 34, "magnetic_order": "none"}, "notes_on_the_results": {"notes": ["The plasma frequency is 4.04 eV in the ab plane and 2.15 along c, with a root mean square of 3.52. On their own k-mesh, these sums have 0.24 states per eV and atom at the Fermi level.", "The resistivity times λ is 21.4 × 10⁻¹⁶ Ω m² in the ab plane and 60.6 along c, with a harmonic mean of 27.3."]}, "run_times": {"this_property": ["r²SCAN single point with band energies (10 atoms, 256 k-points, bands at 50 k-points): 25 s on 4 vCPUs (AMD EPYC).", "r²SCAN single point with band energies, 4 runs (10 atoms, 256 k-points): from 19 s (bands at 270 k-points) to 38 s (bands at 320 k-points) on 16 vCPUs (AMD EPYC), summing to 1.9 min.", "BoltzTraP2, band interpolation and Boltzmann transport, 3 runs (10 atoms, 8 bands): from 11 s (50 irreducible k-points) to 19 s (270 irreducible k-points) on 4 vCPUs (Intel Xeon), summing to 41 s.", "Together these used 34 vCPU-minutes."]}}